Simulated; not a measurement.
{"formula": "Nb2Fe3Ge", "space_group": "P6_3/mmc", "property": "Bader charges", "method": {"name": "r²SCAN, with Bader's analysis of the density", "program": "our DFT code", "known_error": "In our tests on over 100 crystals, our DFT code's and VASP's mean charges of an element differed by 0.01 e in the median, and by about 0.3 e at most, in perchlorates, where our DFT code's match a calculation with all the electrons."}, "notes": ["A Bader charge is not an oxidation state: in a salt it's usually smaller, and in an alloy it also counts how the atoms share the space.", "Our own script averages the atoms' charges, and gives any maximum of the density on a bond between two like atoms of a non-metal or metalloid to those atoms.", "Electrons between the atoms, as in an electride, count as an atom's unless the density has a maximum there.", "The remaining notes are on the crystal's structure and ground state.", "r²SCAN puts the magnetic metals Cr, Fe and Co too low in energy beside many of their compounds, so one that has been made can seem unstable, most of all where that element is among its competing phases.", "r²SCAN can give a metal moments that are too large, or that the real one lacks, and can choose the wrong order."], "values": {"mean_charges_e": {"Nb": 0.86, "Fe": -0.29, "Ge": -0.83}, "mean_basin_volumes_Å3": {"Nb": 14.9, "Fe": 12.5, "Ge": 15.8}}, "structure": {"cell": {"a": 4.856, "c": 8.151}, "sites": [["Nb", "4f", "1/3", "2/3", 0.0634], ["Fe", "6h", 0.8286, 0.6572, 0.25], ["Ge", "2a", 0, 0, 0]], "relaxed_in": "r²SCAN", "starting_structure": "a calculated one from the Open Quantum Materials Database"}, "ground_state": {"method": "r²SCAN", "program": "our DFT code", "energy_above_hull_meV_per_atom": 19, "magnetic_order": "antiferromagnetic"}, "run_times": {"this_property": ["Our DFT code, r²SCAN single point with Bader charges (12 atoms, 600 k-points, spin-polarised): 58 s on 16 vCPUs (AMD EPYC)."]}}